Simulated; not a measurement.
{"material": "amorphous SiTiO₄ on Si", "family": "amorphous insulators on silicon, germanium and other cubic channels", "design": {"channel": "Si", "host": "Si", "guest": "Ti", "share": 0.5, "nitrogen": 0}, "what": "one periodic stack of amorphous SiTiO₄ and Si(001), with two interfaces", "formula": "Ti20O96Si108", "method": "A stack is periodic, with two abrupt interfaces on Si(001), and has no native oxide, interlayer, hydrogen or fixed charge. The insulator has just enough extra anions to take the electrons of the faces' cut bonds. The insulator was melted and quenched between the faces by the learned potential PET-MAD, with every mass set to 25 u, under restraints that keep the channel whole, its back bonds free of anions, the anions apart and the film unpolarised. Then r²SCAN relaxed it for up to about eight steps at one k-point, with the channel's inner planes held, and lined up the two sides by the potentials at their atoms. The insulator's edges are medians over 6 cells of the glass alone, which PET-MAD quenched and r²SCAN relaxed. They are from PBE0 with 1/ε∞ of exact exchange, in one snapshot of PET-MAD's zero-point and 300 K vibrations. The channel's edges are HSE06's at r²SCAN's lattice, with the valence edge raised as spin–orbit coupling raises r²SCAN's. The code is our DFT code, but for the channel's lattice and spin–orbit shift and the glass's ε∞, which are VASP's.", "check_against_measurements": {"summary": "This method failed its check, against internal photoemission from one group on 12 channels and photoemission from seven groups on silicon. Between channels, a change in the insulator's conduction edge over the channel's valence edge was 0.68 eV off (root mean square), where 0.5 was allowed and predicting no change gives 0.70. A change of insulator was 0.69 eV off for electrons, against 0.64, and 0.87 for holes, against 0.92. Without silica, both were about twice as far off as predicting no change. Against internal photoemission, the conduction edges of insulators other than silica lay 0.5 eV too low on silicon, on average, and 0.5 eV too high on germanium. Barriers for holes were 0.7 eV too high on average, and Al₂O₃'s and HfO₂'s on silicon 0.9 to 2.3 eV too high. Nine of the alloy channels weren't compared, SiGe among them. The channel's gap, which the barrier for electrons subtracts, is unchecked, as are the density, the permittivity and the bonds.", "properties": {}}, "caveats": ["The potential feels no long-range field, and it sets where the ions near the interface end up, and so the interface's dipole. Melting eight pairs again in r²SCAN moved their mean barriers by up to 0.7 eV, and the standard errors leave that out.", "A stack has a gap if r²SCAN gives it over 0.3 eV at its one k-point. The others are averaged in, and the mean is unsound if they are the majority.", "By our own rule, a cell is partly crystallised if its cations' strongest Bragg peak is over half a perfect crystal's. Glassy ones have 0.15 to 0.4 of it, and some lie between.", "The hybrid's gaps of these glasses can miss those of real films by about 2 eV either way. Silica's is 9.9 eV against a measured 8.9 (Afanas'ev and Stesmans, 2000)."], "against_photoemission": "This very pair wasn't compared. In the check's Si₀.₆Hf₀.₄O₂ on Si, the insulator's conduction edge over the channel's valence edge is 0.28 eV above one group's measured value, and the barrier for holes is 1.22 eV above one group's measured value. In the check's SiO₂ on Si, the insulator's conduction edge over the channel's valence edge is 0.11 eV below the median of 3 series of measurements (whose values span 0.2 eV), and the barrier for holes is 1.13 eV above the median of 5 series of measurements (whose values span 0.5 eV). In the check's TiO₂ on Si, the barrier for holes is 1.13 eV above one group's measured value. This design may miss by another amount.", "this_stack": {"electron_barrier_ev": 1.196, "hole_barrier_ev": 4.269, "r2scan_gap_at_one_k_point_ev": 0.742}, "mean_of_all_stacks": {"electron_barrier_ev": null, "hole_barrier_ev": null, "percent_with_a_gap": 40.0}, "partly_crystallised": false, "strongest_bragg_peak_of_the_cations": 0.182, "mean_atom_of_the_channel_faces": {"bonds_to_insulator_anions": 2.0, "bonds_to_insulator_cations": 0.0, "bonds_along_the_face": 0.0, "share_with_under_four_bonds": 0.0}, "largest_force_left_ev_angstrom": 0.084, "quench_ps": 13.8, "structure_from_learned_potential": {"lattice_angstrom": [[10.88, 0.0, 0.0], [0.0, 10.88, 0.0], [0.0, 0.0, 31.419]], "sites_fractional": [["Si", 0.0111, 0.0163, 0.4371], ["Si", 0.2205, 0.2184, 0.4327], ["Si", 0.9456, 0.4523, 0.4392], ["Si", 0.2404, 0.7649, 0.4348], ["Si", 0.5351, 0.0543, 0.4341], ["Si", 0.7438, 0.2515, 0.4225], ["Si", 0.5229, 0.5182, 0.4304], ["Si", 0.7266, 0.7198, 0.4302], ["Si", 0.1109, 0.3698, 0.3944], ["Si", 0.3742, 0.1273, 0.3892], ["Si", 0.1194, 0.8822, 0.3898], ["Si", 0.3686, 0.6296, 0.3937], ["Si", 0.6203, 0.3816, 0.3835], ["Si", 0.877, 0.119, 0.3884], ["Si", 0.6223, 0.8811, 0.3941], ["Si", 0.8715, 0.6113, 0.3907], ["Si", 0.9993, 0.2484, 0.3462], ["Si", 0.2504, 0.9995, 0.3461], ["Si", 0.9976, 0.7465, 0.3484], ["Si", 0.2444, 0.498, 0.3502], ["Si", 0.4948, 0.2505, 0.3446], ["Si", 0.7485, 0.9949, 0.3469], ["Si", 0.4966, 0.7531, 0.3489], ["Si", 0.7514, 0.5007, 0.3434], ["Si", 0.125, 0.125, 0.303], ["Si", 0.375, 0.375, 0.303], ["Si", 0.125, 0.625, 0.303], ["Si", 0.375, 0.875, 0.303], ["Si", 0.625, 0.125, 0.303], ["Si", 0.875, 0.375, 0.303], ["Si", 0.625, 0.625, 0.303], ["Si", 0.875, 0.875, 0.303], ["Si", 0.0, 0.0, 0.2597], ["Si", 0.25, 0.25, 0.2597], ["Si", 0.0, 0.5, 0.2597], ["Si", 0.25, 0.75, 0.2597], ["Si", 0.5, 0.0, 0.2597], ["Si", 0.75, 0.25, 0.2597], ["Si", 0.5, 0.5, 0.2597], ["Si", 0.75, 0.75, 0.2597], ["Si", 0.125, 0.375, 0.2164], ["Si", 0.375, 0.125, 0.2164], ["Si", 0.125, 0.875, 0.2164], ["Si", 0.375, 0.625, 0.2164], ["Si", 0.625, 0.375, 0.2164], ["Si", 0.875, 0.125, 0.2164], ["Si", 0.625, 0.875, 0.2164], ["Si", 0.875, 0.625, 0.2164], ["Si", 0.0, 0.25, 0.1731], ["Si", 0.25, 0.0, 0.1731], ["Si", 0.0, 0.75, 0.1731], ["Si", 0.25, 0.5, 0.1731], ["Si", 0.5, 0.25, 0.1731], ["Si", 0.75, 0.0, 0.1731], ["Si", 0.5, 0.75, 0.1731], ["Si", 0.75, 0.5, 0.1731], ["Si", 0.125, 0.125, 0.1299], ["Si", 0.375, 0.375, 0.1299], ["Si", 0.125, 0.625, 0.1299], ["Si", 0.375, 0.875, 0.1299], ["Si", 0.625, 0.125, 0.1299], ["Si", 0.875, 0.375, 0.1299], ["Si", 0.625, 0.625, 0.1299], ["Si", 0.875, 0.875, 0.1299], ["Si", 0.9984, 0.0016, 0.0873], ["Si", 0.2527, 0.2489, 0.0864], ["Si", 0.9971, 0.5018, 0.0862], ["Si", 0.2537, 0.7447, 0.088], ["Si", 0.5027, 0.9986, 0.0887], ["Si", 0.7473, 0.2527, 0.0866], ["Si", 0.502, 0.4968, 0.0842], ["Si", 0.7489, 0.748, 0.0857], ["Si", 0.1289, 0.3771, 0.0449], ["Si", 0.382, 0.1217, 0.0454], ["Si", 0.1233, 0.8698, 0.0482], ["Si", 0.3777, 0.6244, 0.042], ["Si", 0.6204, 0.3662, 0.039], ["Si", 0.8758, 0.1295, 0.0449], ["Si", 0.6238, 0.8761, 0.0445], ["Si", 0.8637, 0.6186, 0.0407], ["Si", 0.9892, 0.2703, 0.003], ["Si", 0.2743, 0.9701, 0.0097], ["Si", 0.0142, 0.7325, 0.0053], ["Si", 0.225, 0.5248, 0.0015], ["Si", 0.5167, 0.2151, 0.9957], ["Si", 0.7317, 0.0213, 0.0044], ["Si", 0.4817, 0.7733, 0.0006], ["Si", 0.7689, 0.4614, 0.9957], ["O", 0.5122, 0.8149, 0.8753], ["O", 0.4655, 0.8666, 0.5366], ["O", 0.8852, 0.3694, 0.9882], ["O", 0.3718, 0.8715, 0.9896], ["Ti", 0.1936, 0.5601, 0.6982], ["Si", 0.1411, 0.1214, 0.9366], ["Si", 0.2595, 0.5703, 0.9078], ["Ti", 0.612, 0.8898, 0.5638], ["O", 0.391, 0.3367, 0.872], ["O", 0.1192, 0.1164, 0.4502], ["O", 0.1671, 0.0057, 0.6051], ["Ti", 0.0062, 0.6346, 0.7676], ["O", 0.6169, 0.7392, 0.588], ["O", 0.6003, 0.5092, 0.5646], ["O", 0.9192, 0.8211, 0.8804], ["O", 0.13, 0.6909, 0.4589], ["Ti", 0.2294, 0.6243, 0.5916], ["Si", 0.9043, 0.7874, 0.5949], ["O", 0.5608, 0.3298, 0.6322], ["O", 0.8871, 0.5686, 0.901], ["O", 0.8338, 0.6269, 0.7807], ["O", 0.9833, 0.6094, 0.7063], ["O", 0.3925, 0.6354, 0.5817], ["O", 0.4246, 0.9697, 0.8114], ["O", 0.2611, 0.4922, 0.9526], ["Ti", 0.3855, 0.5848, 0.7691], ["O", 0.1597, 0.6809, 0.9068], ["O", 0.6449, 0.6276, 0.8893], ["O", 0.1503, 0.4007, 0.6999], ["O", 0.3653, 0.5405, 0.7082], ["Si", 0.9866, 0.9353, 0.7793], ["O", 0.2727, 0.0148, 0.53], ["O", 0.1855, 0.6276, 0.7512], ["O", 0.4502, 0.2519, 0.9509], ["O", 0.7225, 0.9671, 0.6765], ["O", 0.812, 0.9053, 0.6035], ["O", 0.3597, 0.1565, 0.5942], ["O", 0.1608, 0.2181, 0.5656], ["O", 0.554, 0.5652, 0.7674], ["O", 0.3164, 0.8466, 0.4696], ["O", 0.0184, 0.7914, 0.7876], ["O", 0.1946, 0.6423, 0.6478], ["Si", 0.8496, 0.8648, 0.5045], ["O", 0.7611, 0.7421, 0.7039], ["O", 0.8039, 0.0574, 0.8942], ["O", 0.1519, 0.698, 0.5474], ["O", 0.9433, 0.013, 0.8205], ["Ti", 0.9926, 0.697, 0.9063], ["O", 0.5728, 0.0012, 0.6029], ["O", 0.487, 0.1393, 0.6715], ["O", 0.0583, 0.2248, 0.9601], ["O", 0.628, 0.1171, 0.9854], ["O", 0.3306, 0.3933, 0.6371], ["Ti", 0.1248, 0.5882, 0.504], ["O", 0.1045, 0.0001, 0.7576], ["O", 0.1687, 0.1554, 0.6961], ["O", 0.6757, 0.2043, 0.8304], ["Si", 0.6876, 0.3746, 0.725], ["O", 0.4549, 0.2032, 0.7838], ["O", 0.8567, 0.6663, 0.6203], ["O", 0.1147, 0.6251, 0.9956], ["O", 0.3412, 0.4572, 0.8009], ["O", 0.6052, 0.0444, 0.7459], ["Ti", 0.4704, 0.1289, 0.7291], ["O", 0.4816, 0.4331, 0.4706], ["O", 0.0266, 0.4887, 0.7978], ["O", 0.3991, 0.6147, 0.9007], ["Ti", 0.5197, 0.1562, 0.6146], ["Si", 0.1968, 0.0221, 0.718], ["Si", 0.2381, 0.0923, 0.5721], ["O", 0.9889, 0.499, 0.4859], ["Si", 0.0869, 0.9369, 0.6405], ["O", 0.7277, 0.424, 0.8615], ["O", 0.0125, 0.2637, 0.7475], ["O", 0.9637, 0.007, 0.657], ["Si", 0.3569, 0.3929, 0.4946], ["O", 0.3983, 0.7234, 0.7998], ["O", 0.6182, 0.2237, 0.5662], ["Ti", 0.6934, 0.646, 0.7532], ["O", 0.8084, 0.7619, 0.4706], ["O", 0.2091, 0.0376, 0.9709], ["O", 0.466, 0.0324, 0.479], ["O", 0.3826, 0.3638, 0.5439], ["O", 0.8139, 0.9536, 0.969], ["O", 0.6434, 0.1563, 0.4453], ["O", 0.8378, 0.3469, 0.4486], ["O", 0.1713, 0.474, 0.5736], ["Ti", 0.5206, 0.1047, 0.8236], ["Si", 0.5366, 0.6154, 0.5933], ["O", 0.7695, 0.2778, 0.6984], ["O", 0.732, 0.5117, 0.7074], ["Ti", 0.905, 0.9483, 0.9196], ["Si", 0.7525, 0.33, 0.8231], ["Ti", 0.5123, 0.8375, 0.8171], ["O", 0.9739, 0.7813, 0.9577], ["O", 0.5398, 0.5699, 0.6434], ["Si", 0.7448, 0.5232, 0.8994], ["O", 0.5428, 0.3535, 0.7154], ["Si", 0.3769, 0.9383, 0.5043], ["Si", 0.2827, 0.3862, 0.8408], ["O", 0.7129, 0.4793, 0.948], ["O", 0.7277, 0.9315, 0.5223], ["Ti", 0.0327, 0.3258, 0.8002], ["O", 0.5411, 0.7277, 0.956], ["O", 0.1704, 0.9157, 0.6823], ["O", 0.3389, 0.0251, 0.7311], ["O", 0.9469, 0.957, 0.4801], ["Ti", 0.8393, 0.6216, 0.6765], ["O", 0.9832, 0.2734, 0.6621], ["O", 0.0363, 0.8146, 0.617], ["O", 0.2088, 0.4831, 0.8705], ["Ti", 0.6593, 0.3659, 0.5873], ["Si", 0.8384, 0.2733, 0.6522], ["Ti", 0.4628, 0.4399, 0.6683], ["O", 0.6275, 0.801, 0.768], ["Si", 0.522, 0.6977, 0.9054], ["Ti", 0.7113, 0.9196, 0.7311], ["O", 0.2617, 0.5057, 0.4897], ["Si", 0.0786, 0.272, 0.7013], ["O", 0.8907, 0.2716, 0.8283], ["O", 0.7264, 0.3749, 0.7751], ["O", 0.9122, 0.7857, 0.5435], ["Ti", 0.2681, 0.3397, 0.5847], ["O", 0.4725, 0.1189, 0.8797], ["O", 0.2476, 0.1833, 0.9088], ["O", 0.863, 0.9459, 0.7497], ["Si", 0.3921, 0.2198, 0.9039], ["O", 0.8038, 0.3847, 0.6206], ["O", 0.6596, 0.9752, 0.8268], ["O", 0.1805, 0.2882, 0.8241], ["O", 0.2949, 0.2721, 0.4736], ["O", 0.6223, 0.6212, 0.447], ["O", 0.794, 0.1478, 0.6284], ["Si", 0.8209, 0.0069, 0.6417], ["O", 0.0483, 0.0294, 0.9131], ["Ti", 0.7919, 0.0691, 0.8384]]}, "structure_after_r2scan": {"lattice_angstrom": [[10.88, 0.0, 0.0], [0.0, 10.88, 0.0], [0.0, 0.0, 31.419]], "sites_fractional": [["Si", 0.0177, 0.0192, 0.4346], ["Si", 0.2255, 0.2208, 0.4319], ["Si", 0.9476, 0.4538, 0.4373], ["Si", 0.2477, 0.7695, 0.4324], ["Si", 0.5414, 0.0554, 0.4325], ["Si", 0.7478, 0.2539, 0.4216], ["Si", 0.5259, 0.5224, 0.4296], ["Si", 0.7315, 0.7202, 0.4286], ["Si", 0.1139, 0.3711, 0.3943], ["Si", 0.3782, 0.1288, 0.389], ["Si", 0.1232, 0.884, 0.3883], ["Si", 0.3721, 0.6309, 0.3927], ["Si", 0.6218, 0.3833, 0.3836], ["Si", 0.8801, 0.1211, 0.3878], ["Si", 0.6269, 0.8826, 0.3938], ["Si", 0.8737, 0.6114, 0.3892], ["Si", 0.0017, 0.2501, 0.3457], ["Si", 0.2535, 0.0024, 0.3454], ["Si", 0.9994, 0.7475, 0.3476], ["Si", 0.2459, 0.4991, 0.3497], ["Si", 0.4968, 0.2524, 0.3443], ["Si", 0.751, 0.9969, 0.3464], ["Si", 0.4997, 0.755, 0.3483], ["Si", 0.7518, 0.501, 0.3427], ["Si", 0.125, 0.125, 0.303], ["Si", 0.375, 0.375, 0.303], ["Si", 0.125, 0.625, 0.303], ["Si", 0.375, 0.875, 0.303], ["Si", 0.625, 0.125, 0.303], ["Si", 0.875, 0.375, 0.303], ["Si", 0.625, 0.625, 0.303], ["Si", 0.875, 0.875, 0.303], ["Si", 0.0, 0.0, 0.2597], ["Si", 0.25, 0.25, 0.2597], ["Si", 0.0, 0.5, 0.2597], ["Si", 0.25, 0.75, 0.2597], ["Si", 0.5, 0.0, 0.2597], ["Si", 0.75, 0.25, 0.2597], ["Si", 0.5, 0.5, 0.2597], ["Si", 0.75, 0.75, 0.2597], ["Si", 0.125, 0.375, 0.2164], ["Si", 0.375, 0.125, 0.2164], ["Si", 0.125, 0.875, 0.2164], ["Si", 0.375, 0.625, 0.2164], ["Si", 0.625, 0.375, 0.2164], ["Si", 0.875, 0.125, 0.2164], ["Si", 0.625, 0.875, 0.2164], ["Si", 0.875, 0.625, 0.2164], ["Si", 0.0, 0.25, 0.1731], ["Si", 0.25, 0.0, 0.1731], ["Si", 0.0, 0.75, 0.1731], ["Si", 0.25, 0.5, 0.1731], ["Si", 0.5, 0.25, 0.1731], ["Si", 0.75, 0.0, 0.1731], ["Si", 0.5, 0.75, 0.1731], ["Si", 0.75, 0.5, 0.1731], ["Si", 0.125, 0.125, 0.1299], ["Si", 0.375, 0.375, 0.1299], ["Si", 0.125, 0.625, 0.1299], ["Si", 0.375, 0.875, 0.1299], ["Si", 0.625, 0.125, 0.1299], ["Si", 0.875, 0.375, 0.1299], ["Si", 0.625, 0.625, 0.1299], ["Si", 0.875, 0.875, 0.1299], ["Si", 0.9992, 0.0011, 0.0874], ["Si", 0.2536, 0.2486, 0.0864], ["Si", 0.9986, 0.5012, 0.0861], ["Si", 0.2541, 0.7452, 0.088], ["Si", 0.5041, 0.9973, 0.0883], ["Si", 0.7481, 0.2519, 0.0866], ["Si", 0.5019, 0.4974, 0.0843], ["Si", 0.7491, 0.7481, 0.0856], ["Si", 0.1314, 0.3773, 0.0442], ["Si", 0.3835, 0.1222, 0.0453], ["Si", 0.1253, 0.871, 0.0477], ["Si", 0.38, 0.6273, 0.0415], ["Si", 0.6208, 0.3667, 0.0392], ["Si", 0.8779, 0.1296, 0.0447], ["Si", 0.6258, 0.8759, 0.0432], ["Si", 0.8657, 0.6198, 0.0406], ["Si", 0.9893, 0.2719, 0.0032], ["Si", 0.2759, 0.972, 0.0093], ["Si", 0.0182, 0.7316, 0.0055], ["Si", 0.228, 0.5273, 0.0016], ["Si", 0.5208, 0.2137, 0.9961], ["Si", 0.7351, 0.0222, 0.0039], ["Si", 0.4819, 0.7766, 0.9989], ["Si", 0.7709, 0.4624, 0.9971], ["O", 0.5209, 0.8091, 0.87], ["O", 0.4736, 0.8634, 0.535], ["O", 0.8858, 0.3702, 0.9875], ["O", 0.3722, 0.8747, 0.9876], ["Ti", 0.2281, 0.5499, 0.6967], ["Si", 0.1412, 0.1253, 0.9368], ["Si", 0.2695, 0.5698, 0.9077], ["Ti", 0.6221, 0.8896, 0.5598], ["O", 0.4001, 0.3292, 0.8705], ["O", 0.125, 0.1181, 0.4493], ["O", 0.21, 0.0002, 0.6085], ["Ti", 0.0139, 0.6278, 0.7623], ["O", 0.6275, 0.7452, 0.5886], ["O", 0.6179, 0.5143, 0.5653], ["O", 0.9335, 0.8175, 0.88], ["O", 0.1348, 0.6985, 0.4568], ["Ti", 0.2406, 0.6219, 0.5921], ["Si", 0.9241, 0.7952, 0.5917], ["O", 0.5894, 0.3339, 0.6329], ["O", 0.8957, 0.5682, 0.9037], ["O", 0.8426, 0.6281, 0.7786], ["O", 0.9692, 0.5973, 0.7026], ["O", 0.4052, 0.6336, 0.5821], ["O", 0.4315, 0.9695, 0.8094], ["O", 0.2735, 0.4964, 0.9531], ["Ti", 0.412, 0.579, 0.7707], ["O", 0.1713, 0.6819, 0.906], ["O", 0.6553, 0.6294, 0.8892], ["O", 0.1781, 0.3925, 0.7031], ["O", 0.3962, 0.5423, 0.7105], ["Si", 0.0004, 0.9252, 0.7752], ["O", 0.2865, 0.0169, 0.5297], ["O", 0.1856, 0.623, 0.7448], ["O", 0.4537, 0.2523, 0.9512], ["O", 0.7503, 0.9692, 0.6702], ["O", 0.8405, 0.9207, 0.5976], ["O", 0.3893, 0.1603, 0.5913], ["O", 0.1808, 0.2143, 0.5702], ["O", 0.5754, 0.5585, 0.7747], ["O", 0.3223, 0.8493, 0.4682], ["O", 0.0319, 0.7818, 0.7847], ["O", 0.2103, 0.6405, 0.6486], ["Si", 0.8616, 0.8619, 0.5012], ["O", 0.7564, 0.7303, 0.6982], ["O", 0.8087, 0.0446, 0.8912], ["O", 0.1553, 0.6872, 0.5485], ["O", 0.9401, 0.0028, 0.8138], ["Ti", 0.0038, 0.6953, 0.9075], ["O", 0.601, 0.012, 0.5967], ["O", 0.512, 0.1356, 0.6681], ["O", 0.0549, 0.2269, 0.9592], ["O", 0.6315, 0.117, 0.9839], ["O", 0.3575, 0.3912, 0.6409], ["Ti", 0.1227, 0.5958, 0.5008], ["O", 0.1251, 0.9925, 0.7588], ["O", 0.186, 0.1493, 0.6973], ["O", 0.6795, 0.2037, 0.8353], ["Si", 0.6998, 0.3665, 0.7279], ["O", 0.4771, 0.1941, 0.7819], ["O", 0.871, 0.6773, 0.6177], ["O", 0.1151, 0.6233, 0.9925], ["O", 0.3476, 0.4575, 0.8019], ["O", 0.6289, 0.0352, 0.7388], ["Ti", 0.4948, 0.1237, 0.7268], ["O", 0.4813, 0.4409, 0.4704], ["O", 0.0319, 0.4848, 0.7948], ["O", 0.4085, 0.6111, 0.8969], ["Ti", 0.5483, 0.162, 0.613], ["Si", 0.2159, 0.0154, 0.7186], ["Si", 0.2646, 0.0912, 0.5733], ["O", 0.9891, 0.5038, 0.4843], ["Si", 0.1108, 0.9377, 0.6394], ["O", 0.7411, 0.4234, 0.8637], ["O", 0.0275, 0.2572, 0.7485], ["O", 0.9908, 0.0201, 0.6511], ["Si", 0.358, 0.3968, 0.4942], ["O", 0.4068, 0.7286, 0.7926], ["O", 0.6503, 0.2415, 0.5652], ["Ti", 0.7043, 0.6438, 0.7516], ["O", 0.8209, 0.7577, 0.4679], ["O", 0.209, 0.0423, 0.9711], ["O", 0.477, 0.032, 0.4784], ["O", 0.3882, 0.3693, 0.5436], ["O", 0.8171, 0.9559, 0.9676], ["O", 0.648, 0.1583, 0.4443], ["O", 0.8405, 0.349, 0.4481], ["O", 0.1851, 0.4666, 0.5828], ["Ti", 0.5248, 0.1027, 0.8264], ["Si", 0.5499, 0.6194, 0.5937], ["O", 0.7898, 0.2756, 0.7016], ["O", 0.7267, 0.5046, 0.7087], ["Ti", 0.9134, 0.9438, 0.9198], ["Si", 0.7607, 0.3255, 0.8265], ["Ti", 0.5235, 0.8395, 0.8127], ["O", 0.9804, 0.785, 0.9575], ["O", 0.5593, 0.5725, 0.6435], ["Si", 0.753, 0.5247, 0.9014], ["O", 0.5568, 0.3357, 0.7169], ["Si", 0.3866, 0.9384, 0.5027], ["Si", 0.2896, 0.3841, 0.8414], ["O", 0.714, 0.4825, 0.9492], ["O", 0.7368, 0.9252, 0.5184], ["Ti", 0.0396, 0.3228, 0.8007], ["O", 0.5391, 0.7343, 0.9532], ["O", 0.1815, 0.9094, 0.6835], ["O", 0.3609, 0.0196, 0.7282], ["O", 0.9553, 0.9577, 0.4776], ["Ti", 0.8361, 0.6056, 0.6698], ["O", 0.0051, 0.2786, 0.6641], ["O", 0.0574, 0.8206, 0.6136], ["O", 0.2158, 0.4775, 0.8722], ["Ti", 0.6886, 0.3788, 0.5889], ["Si", 0.8601, 0.2839, 0.656], ["Ti", 0.4907, 0.4369, 0.6696], ["O", 0.6414, 0.8011, 0.7643], ["Si", 0.5289, 0.6973, 0.9031], ["Ti", 0.7331, 0.907, 0.723], ["O", 0.2576, 0.5057, 0.4909], ["Si", 0.0996, 0.2679, 0.7035], ["O", 0.8978, 0.2627, 0.8291], ["O", 0.7369, 0.3663, 0.7777], ["O", 0.9278, 0.7856, 0.5402], ["Ti", 0.2871, 0.3376, 0.5875], ["O", 0.4684, 0.1095, 0.8818], ["O", 0.2473, 0.1901, 0.9093], ["O", 0.8886, 0.9263, 0.7399], ["Si", 0.3938, 0.2177, 0.9051], ["O", 0.8253, 0.4097, 0.6302], ["O", 0.6611, 0.9783, 0.8237], ["O", 0.1883, 0.2867, 0.8236], ["O", 0.2988, 0.2745, 0.4734], ["O", 0.6259, 0.6246, 0.4466], ["O", 0.8165, 0.1646, 0.6277], ["Si", 0.8475, 0.0195, 0.6366], ["O", 0.0516, 0.0325, 0.9117], ["Ti", 0.7981, 0.0666, 0.8365]]}, "definitions": "The barrier for holes is the channel's valence edge less the insulator's, and that for electrons is the insulator's conduction edge less the channel's. By our own rule, the glass's valence edge passes over one filled level for every 20 anions, which in oxides usually puts it 0.2 to 0.7 eV under the highest, and with nitrogen can put it further. Its conduction edge passes over up to as many empty levels that are spread over fewer than ten atoms.", "notes_on_the_results": {"why_null": "Most of this design's stacks have no gap, so charge can cross their interfaces and pin the line-up. The mean barriers are left null, as are those of each stack with no gap."}, "run_times": ["r²SCAN and HSE06 on the channel's crystal in our DFT code (8 atoms): 26 s on 16 vCPUs (Intel Xeon).", "melt, quench and vibrations of the glass with PET-MAD, 6 runs (108 atoms): 1,523 to 1,794 s each on 4 vCPUs (AMD EPYC).", "r²SCAN relaxation of the glass in our DFT code, 6 runs (108 atoms): 120 to 545 s each on 16 vCPUs (AMD EPYC, Intel Xeon).", "levels of the glass in our DFT code, once with HSE06 and twice with dielectric-dependent PBE0, 6 runs (108 atoms): 301 to 599 s each on 16 vCPUs (AMD EPYC, Intel Xeon).", "melt and quench of the insulator on the channel with PET-MAD, 10 runs (224 atoms): 562 to 3,390 s each on 16 vCPUs (AMD EPYC, Intel Xeon).", "r²SCAN relaxation of the stack in our DFT code, 10 runs (224 atoms): 168 to 427 s each on 16 vCPUs (AMD EPYC, Intel Xeon)."]}